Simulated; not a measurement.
{"formula": "FeCoIr2", "space_group": "I4/mmm", "property": "altermagnetism and spin splitting", "method": {"name": "r²SCAN", "program": "dft", "known_error": "Its classing of a given order agreed with a second analysis for all 137 antiferromagnets in our tests, so it is as sure as the calculated order and structure."}, "notes": ["The values leave out spin–orbit coupling.", "The remaining notes are on the crystal's structure and ground state.", "r²SCAN puts the magnetic metals Cr, Fe and Co too low in energy beside many of their compounds, so one that has been made can seem unstable, most of all where that element is among its competing phases.", "r²SCAN can give a metal moments that are too large, or that the real one lacks, and can choose the wrong order."], "structure": {"cell": {"a": 3.807, "c": 7.149}, "sites": [["Fe", "2a", 0, 0, 0], ["Co", "2b", 0, 0, 0.5], ["Ir", "4d", 0, 0.5, 0.25]], "relaxed_in": "r²SCAN", "starting_structure": "a calculated one from the Alexandria database"}, "values": {"is_altermagnet": false, "largest_spin_moment_within_a_sphere_μB": 3.12}, "ground_state": {"method": "r²SCAN", "program": "dft", "energy_above_hull_meV_per_atom": 69, "magnetic_order": "antiferromagnetic"}, "notes_on_the_results": {"notes": ["In the calculated order, spins are opposed in half of the Co–Fe pairs at 2.69 Å and in none at 3.57 Å. The real crystal's pattern can be another.", "It isn't an altermagnet, since a translation takes one spin's atoms to the other's, which makes the two spins' bands the same at every k-point. None of the orders that were searched is one."]}}